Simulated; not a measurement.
{"formula": "Hf6ZrTi", "space_group": "Amm2", "property": "orbital make-up of the electronic states", "method": {"name": "r²SCAN, with Löwdin's projections of the states", "program": "our DFT code", "known_error": "In our tests on 61 crystals, our DFT code and VASP agreed within 0.05 eV on a centre and 1 point on a share nine times in ten, but another choice of orbitals often changes a share by 10 to 60% of itself, and typically moves a centre by 0.1 eV, or by 0.3 for an early metal's d and 0.7 for a metal's p."}, "notes": ["Our DFT code projects the states on free atoms' orbitals, made orthogonal by Löwdin's method, and our own script averages over energy, so counts and shares are approximate.", "A shell's centre is the mean energy of the middle 80% of its filled states, over all its element's atoms, and its marks are the means around their 10% and 90% points. Its count includes its share of the bonds, so a formally empty shell has one too.", "Energies are from the Fermi level, and states are counted down to −17 eV. A shell may have gaps between its marks, so its centre is a mean and needn't be a level. Weight in a distant band can pull a mark far out, and the centre too.", "Densities of states are of both spins, and are converged to about 5%, except beside narrow peaks and in dips. Those at the Fermi level are averaged over about 0.1 eV, so beside a steep edge they take in its tail.", "The rest of the states lies in shells that aren't named, such as most elements' outer s, or in no orbital, as between the atoms. Most metals' empty p shells aren't projected on, so their neighbours' counts and shares take in part of that weight.", "These states are calculated without spin–orbit coupling, which would split Hf 5d."], "values": {"filled_shells": {"Hf 5d": {"electrons_per_atom": 3.1, "centre_eV": -1.76, "lower_mark_eV": -3.4, "upper_mark_eV": -0.5}, "Zr 4d": {"electrons_per_atom": 3.1, "centre_eV": -1.72, "lower_mark_eV": -3.4, "upper_mark_eV": -0.5}, "Ti 3d": {"electrons_per_atom": 2.8, "centre_eV": -1.33, "lower_mark_eV": -2.9, "upper_mark_eV": -0.3}}, "states_at_the_fermi_level_per_eV_per_atom": 0.68, "mean_states_per_eV_per_atom_in_ranges_from_the_fermi_level": {"−1.5 to 0 eV": 1.07, "−0.3 to 0 eV": 0.64, "0 to 0.3 eV": 1.03, "0 to 1.5 eV": 1.51}, "shares_at_the_fermi_level_percent": {"Hf 5d": 60, "Ti 3d": 17, "Zr 4d": 11, "the rest": 12}, "states_at_the_fermi_level_per_eV_per_atom_of_its_element": {"Hf 5d": 0.54, "Zr 4d": 0.61, "Ti 3d": 0.93}}, "structure": {"cell": {"a": 5.013, "b": 6.347, "c": 11.012}, "sites": [["Hf", "2a", 0, 0, 0], ["Hf", "2b", 0.5, 0, 0.1654], ["Hf", "4d", 0, 0.2465, 0.7489], ["Hf", "4e", 0.5, 0.2481, 0.9164], ["Zr", "2a", 0, 0, 0.503], ["Ti", "2b", 0.5, 0, 0.6679]], "relaxed_in": "r²SCAN", "starting_structure": "a calculated one from the Alexandria database"}, "ground_state": {"method": "r²SCAN", "program": "our DFT code", "energy_above_hull_meV_per_atom": 33, "magnetic_order": "none"}, "notes_on_the_results": {"notes": ["Within 1.5 eV of the Fermi level the density of states, per eV and atom and averaged over about 0.1 eV, is highest (1.75) at +1.20 eV. Within 1.5 eV of the Fermi level it is lowest (0.59) at −0.45 eV."]}, "run_times": {"this_property": ["Our DFT code, r²SCAN single point with density of states (8 atoms, 7×7×7 k-mesh, 1,872-point k-mesh for the density of states): 80 s on 16 vCPUs (Intel Xeon)."]}}